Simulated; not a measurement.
{"formula": "Rb2NiAuO4", "space_group": "Cm", "property": "altermagnetism and spin splitting", "method": {"name": "r²SCAN+U (U = 2.4 eV on Ni)", "program": "dft", "known_error": "Its classing of a given order agreed with a second analysis for all 137 antiferromagnets in our tests, so it is as sure as the calculated order and structure."}, "notes": ["The values leave out spin–orbit coupling.", "The remaining notes are on the crystal's structure and ground state.", "The crystal's structure is within 0.1 Å of space group Amm2.", "In our tests on oxides, the gap in r²SCAN with a U missed measured ones by 0.5 eV on average, and was about as often too wide as too narrow.", "r²SCAN+U can choose the wrong magnetic order, or give one to a crystal that really has none.", "With a U, an order of the d orbitals can distort a crystal far more than it really does."], "structure": {"cell": {"a": 12.098, "b": 4.752, "c": 5.748, "beta": 90.17}, "sites": [["Rb", "2a", 0, 0, 0], ["Rb", "2a", 0.3933, 0, 0.5002], ["Ni", "2a", 0.6966, 0, 0.5052], ["Au", "2a", 0.7009, 0, 0.0054], ["O", "2a", 0.592, 0, 0.7428], ["O", "2a", 0.5967, 0, 0.2737], ["O", "2a", 0.8003, 0, 0.7287], ["O", "2a", 0.8053, 0, 0.2762]], "relaxed_in": "r²SCAN+U (U = 2.4 eV on Ni)", "starting_structure": "a calculated one from the Open Quantum Materials Database"}, "values": {"is_altermagnet": false, "largest_spin_moment_within_a_sphere_μB": 0.84}, "ground_state": {"method": "r²SCAN+U", "program": "dft", "energy_above_hull_meV_per_atom": 7, "magnetic_order": "antiferromagnetic"}, "notes_on_the_results": {"notes": ["In the calculated order, spins are opposed in all of the Ni–Ni pairs at 4.75 Å and in all at 5.75 Å. The real crystal's pattern can be another.", "It isn't an altermagnet, since a translation takes one spin's atoms to the other's, which makes the two spins' bands the same at every k-point. None of the orders that were searched is one.", "The remaining notes are on the crystal's structure and ground state.", "The crystal's relaxation began in space group Amm2 with 8 atoms in the primitive cell, and didn't keep that symmetry."]}}